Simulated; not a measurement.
{"formula": "Ba2Ti4O9F2", "space_group": "C2/m", "property": "point defect", "of": {"defect": "interstitial H"}, "method": {"name": "r²SCAN supercell at one k-point, searched from several starting structures in PBEsol, corrected for its size, and set against HSE06's band edges", "program": "VASP 6.6.1, with our DFT code for the band edges and the permittivity, and pydefect 0.10.1 for the correction"}, "notes": ["Charges from +1 to −1 were calculated, in a supercell of 85 atoms whose images lie 10.4 Å apart. There, at one mean-value k-point, away from Γ, VASP relaxed eleven defect structures with PBEsol, and then, with r²SCAN, the best at each charge that the defect held. A relaxation stops, often at its first step in the second functional, once it is predicted to gain under 4 meV more in the first or 8 meV in the second, and that gain is counted. One that runs out of steps may have up to 50 meV left. The size correction (after Kumagai and Oba) uses a static permittivity of 23 to 61 by axis.", "Only its likeliest places were calculated, so a lower one may have been missed. Only the nearest neighbours are listed, so longer bonds may be left out. In such a compound of Ti, HSE06's gap may be too wide as well as too narrow, and the levels' depths err with it. The edges' error also passes into the formation energies of charged states, and of those with a shallow or localised carrier.", "The remaining notes are on the crystal's structure and ground state.", "The gap in r²SCAN is typically 20 to 30% too narrow, by our tests."], "caution": "Some of these results are doubtful; see the notes after them.", "values": {"host_band_gap_eV": 4.11, "stable_charges": [1, 0], "further_charges_may_be_stable": true, "transition_levels": [{"charges": "+1/0", "above_valence_band_eV": null, "below_conduction_band_eV": null}], "formation_energy_with_fermi_level_at_valence_band_top_eV": {"+1": -2.15, "0": null, "-1": 6.14}, "formation_energy_with_fermi_level_in_mid_gap_eV": -0.09, "growth_for_these_energies": {"favours_the_defect": "most", "chemical_potentials_from_elements_at_0_K_eV": {"H": -0.71}, "in_equilibrium_with": ["H₂ gas at 1000 K and 1 bar"]}, "unpaired_electrons": {"+1": 0, "0": 1}}, "structure": {"cell": {"a": 14.779, "b": 3.906, "c": 10.372, "beta": 133.64}, "sites": [["Ba", "4i", 0.4267, 0, 0.1461], ["Ti", "4i", 0.1182, 0, 0.5467], ["Ti", "4i", 0.1665, 0, 0.2333], ["O", "2a", 0, 0, 0], ["O", "4i", 0.0618, 0, 0.6602], ["O", "4i", 0.1194, 0, 0.35], ["O", "4i", 0.3045, 0, 0.7565], ["O", "4i", 0.3536, 0, 0.4359], ["F", "4i", 0.2154, 0, 0.0759]], "relaxed_in": "r²SCAN", "starting_structure": "a guess, made by putting other elements into another crystal's structure, and relaxing or resizing it with learned potentials"}, "ground_state": {"method": "r²SCAN", "program": "our DFT code", "energy_above_hull_meV_per_atom": 2, "magnetic_order": "none"}, "notes_on_the_results": {"notes": ["Aligned by the mean electrostatic potential, HSE06's valence-band top lies 0.70 eV below r²SCAN's, and its conduction-band bottom 0.52 eV above r²SCAN's, whose gap is 2.90 eV with the supercell's settings. Unless it is said below, a deep level stays put while those edges move, so its depth changes by that edge's shift.", "It isn't known whether the defect can turn negative.", "At a charge of +1, it has 1 O at 0.99 Å. At a charge of 0 the defect has the localised electron. 34% of its orbital is on one Ti, with 26% in all on two more Ti nearby. The first Ti's 6 bonds to O, of 1.89 to 2.05 Å, change by between −0.02 and +0.07 Å.", "At a charge of −1 it or the atoms near it can rearrange, but the best such structure that was found misses being stable by 0.40 eV where it comes nearest: it has 2 Ti at 1.98 Å, 3 O at 2.06 to 2.35 Å and 2 Ba at 2.66 Å, and one O atom has moved 1.0 Å away from it.", "The following capture's numbers are only for information, and aren't settled, since the energy of one of its two charges isn't. At a charge of 0 the defect can capture a hole from the valence-band top, which frees 3.78 eV. The atoms then move, by 1.5 amu^½ Å in mass-weighted distance, and give 0.62 eV to phonons, so the emission peaks at 3.16 eV. Of that relaxation, 0.31 eV is the correction for the cell's size, mostly for the ions' polarisation beyond it. The motion and its forces are only those within the cell. By the forces that set off that motion, the phonons' mean energy is 78 meV, and so the Huang–Rhys factor is 7.9. That makes the band 0.52 eV wide at half its height in the cold, and 0.54 eV at 300 K. The two states' parabolas cross 4.0 eV up, which is the classical barrier to capture without light. Any error in HSE06's gap passes into these energies.", "At a charge of 0 the electron is loosely trapped. In our tests such ones came out up to 1.1 eV deeper than in HSE06, so that charge's energy and levels aren't settled.", "These numbers aren't settled, and are only for information. With the Fermi level at the valence-band top, the formation energy came out at 1.63 eV at a charge of 0. A localised carrier's energy is from an orbital of the distorted cell without it, and moves with its band edge from r²SCAN to HSE06. Counted from the valence-band top, the runs put the level (+1/0) at 3.78 eV.", "H₂ is taken as no richer than at 1000 K and 1 bar, and all else is at 0 K. Steam and hydrogen's other gaseous compounds are counted only as solids at 0 K, so in a crystal that hydrogen reduces easily the true formation energy is higher. With the Fermi level less than 2.15 eV above the valence-band top its energy is below zero, so it would form until it had pushed the Fermi level back."], "on_the_method": {"known_error": "This sort of defect wasn't checked systematically, but donors' levels deeper than 0.1 eV were 0.4 eV from measured ones on average, and anion vacancies' 0.6 eV; formation energies were 0.5 eV off for Schottky and Frenkel pairs, nearly all in halides, and a like calculation of neutral oxygen vacancies was 0.8 eV off."}}, "run_times": {"this_property": ["Our DFT code, r²SCAN single point (17 atoms, 48 k-points): 12 s on 4 vCPUs (Intel Xeon).", "Our DFT code, HSE06 single point with band energies (17 atoms, 60 k-points, bands at 6 k-points): 3.1 min on 16 vCPUs (Intel Xeon).", "Our DFT code, r²SCAN single point with band energies (17 atoms, 81 k-points, bands at 4 k-points): 19 s on 4 vCPUs (AMD EPYC).", "Our DFT code, r²SCAN DFPT Γ-point phonons, permittivity and Born charges with their ground state (17 atoms, 48 k-points, further k-points of its own for the field's response): 38 s on 16 vCPUs (Intel Xeon).", "pydefect, finite-size charge corrections, 14 runs: 2 to 7 s each on 4 vCPUs (AMD EPYC), summing to 43 s.", "Its runs, timed or not, include those on the perfect crystal, and any on an element, but not those behind its hull of competing phases."]}}